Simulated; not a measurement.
{"conductor": "W (bcc)", "grain_boundary": "asymmetric 52.2° boundary (3 -4 0)/(2 -11 10) (Σ75)", "guest": "O", "series": ["One O atom in each repeat of the asymmetric 52.2° boundary (3 -4 0)/(2 -11 10) (Σ75) of W (bcc)"], "method_of_the_energies": "Plane-wave PAW DFT in our DFT code, at 0 K, without vibrations or spin–orbit coupling. The periodic cell has 294 atoms, and two boundaries about 16 Å apart, which an inversion makes alike. r²SCAN relaxed its atoms (to 0.015 eV/Å, on a coarser mesh, and without the program's test for saddles) and its third vector. The energies are single points on a mesh of 14 k-points in the whole zone, in a single layer along the normal, with a Gaussian smearing of 0.15 eV extrapolated to none, and with the search for lower electronic states on. Those in PBEsol and RPBE are on r²SCAN's structures, scaled evenly to each method's own bulk volume. The plane waves fade out smoothly around 540 eV in r²SCAN, 510 eV in PBEsol and 510 eV in RPBE. The segregation energy is the cost of moving the guest to the boundary from the perfect crystal, so a negative one favours the boundary. In the perfect crystal the guest has the lowest of 4 forms that r²SCAN relaxed, in holes that a learned potential proposed or in an atom's place. That cell is fixed, and has 144 sites and 64 k-points. Any of the host's atoms that are gained or lost count at the bulk's energy. The clean boundary has the same cutoffs and k-points.", "method_of_the_resistance": "Landauer transmission at zero bias between two semi-infinite perfect crystals, from plane-wave PAW DFT in our DFT code, in r²SCAN, PBEsol and LAK (the meta-GGA of Lebeda, Aschebrock and Kümmel), all on one structure. The junction's potential comes from a slab of 430 atoms, with about 15 Å or more of each crystal, k-points that span 38 Å or more, a Gaussian smearing of 0.1 eV and no search for lower electronic states. Each crystal's potential comes from a bulk run of its own. The plane waves fade out smoothly around 540 eV in r²SCAN, 510 eV in PBEsol and 570 eV in LAK. The conductance per area, G, is averaged over the electrons' energies at 300 K, with the atoms at rest, and is summed over 32 inequivalent k-points in r²SCAN, on a fixed mesh of 10×6. With G₁ and G₂ the perfect crystals' ballistic conductances, the specific resistance is 1/G − (1/G₁ + 1/G₂)/2, a formula that takes the arriving electrons' directions to be randomised. 1 fΩ m² is 10⁻¹⁵ Ω m². The junction is one boundary of the periodic cell, cut midway to the next on each side, and not relaxed again. The program's second, refined self-consistent run was left out.", "structure_found_by": "The clean boundary is the lowest that r²SCAN relaxed after a search on learned potentials. The learned potential PET-MAD relaxed one O atom in each of 248 of the boundary's holes, which gave 117 unlike sites that lie within 4 Å of its plane and beside a disturbed atom. This series takes that potential's three lowest, and others spread evenly over its ranks. This one was number 38 from the lowest, and r²SCAN relaxed it, with no annealing. The guests repeat with the cell.", "tests": "For three lone O and C atoms at such boundaries in Ru and Cu, finer meshes at the boundary changed the segregation energy by at most 0.025 eV (2.5%). A finer sum over k-points, with 15 Å of each crystal in place of 11, changed the added resistance by at most 3% of itself. Thicker grains weren't tested with a guest. Without one, grains about 1.7 times as thick changed the resistance by 7% in MoSi2, by 4% in Cu and by under 2% in seven other conductors. On 15 ordered grain boundaries in 11 conductors, 25 Å of each crystal in the slab changed the resistance by at most 0.5%. As a second code, SIESTA with TBtrans repeated 21 of our smaller general boundaries and faults in PBEsol, on the same structures and by the same formula. Of those, 9 had guests, and all were drawn at random. Our DFT code's whole resistance differed from SIESTA's by a median 0.9%, and by at most 19%.", "lab_check": "We found no usable measurement of what a known amount of an impurity adds to a boundary's resistance. On elemental metals' clean boundaries this method missed its lab check, as in earlier studies, since real polycrystals resisted up to several times as much. These energies haven't been compared with measurements.", "geometry": {"chosen": "At random, from the boundaries with unlike planes on the two sides that fit a small periodic cell, are turned by over 15° and lie over 10° from a symmetric one, leaving out those near Σ3 to Σ11. It stands for a general boundary, but isn't a draw from a real film's.", "lower grain": {"plane": "(3 -4 0)", "along_x": "[0 0 -1]"}, "upper grain": {"plane": "(2 -11 10)", "along_x": "[-1 -2 -2]"}, "disorientation_deg": 52.2, "that_smallest_equivalent_rotation's_axis_from_the_boundary's_normal_deg": 90, "sigma": 75, "largest_strain_of_either_grain_in_the_plane_percent": 0.0, "r²SCAN_lattice_constants_A": [3.169, 3.169, 3.169]}, "guests_per_nm2": 0.66, "segregation_energy_eV": {"r²SCAN": -2.06, "PBEsol": -2.04, "RPBE": -1.93}, "resistance": {"r²SCAN": {"specific_resistance_fOhm_m2": 1.7, "conductance_per_fOhm_m2": 0.3416, "perfect_crystal's_ballistic_conductance_per_fOhm_m2": {"lower grain": 0.812, "upper grain": 0.82}, "percent_of_channels_reflected": {"lower grain": 57.9, "upper grain": 58.3}, "percent_that_must_reflect_for_want_of_a_channel_at_the_same_wavevector_of_this_cell": {"lower grain": 9.0, "upper grain": 9.0}, "change_in_the_resistance_on_every_other_k_point_percent": 0.0}, "PBEsol": {"specific_resistance_fOhm_m2": 1.55, "conductance_per_fOhm_m2": 0.3739, "perfect_crystal's_ballistic_conductance_per_fOhm_m2": {"lower grain": 0.887, "upper grain": 0.899}, "percent_of_channels_reflected": {"lower grain": 57.8, "upper grain": 58.4}, "percent_that_must_reflect_for_want_of_a_channel_at_the_same_wavevector_of_this_cell": {"lower grain": 8.0, "upper grain": 9.0}, "change_in_the_resistance_on_every_other_k_point_percent": 0.9}, "LAK": {"specific_resistance_fOhm_m2": 2.04, "conductance_per_fOhm_m2": 0.2895, "perfect_crystal's_ballistic_conductance_per_fOhm_m2": {"lower grain": 0.711, "upper grain": 0.707}, "percent_of_channels_reflected": {"lower grain": 59.3, "upper grain": 59.0}, "percent_that_must_reflect_for_want_of_a_channel_at_the_same_wavevector_of_this_cell": {"lower grain": 9.0, "upper grain": 9.0}, "change_in_the_resistance_on_every_other_k_point_percent": -3.3}, "PBEsol+SOC": {"no_result": "It ran out of memory."}}, "its_range_across_methods_as_percent_of_their_mean": 27.6, "resistivity_that_one_such_boundary_across_a_line_every_10_nm_would_add_uOhm_cm": {"r²SCAN": 17.0, "PBEsol": 15.5, "LAK": 20.4}, "the_clean_boundary": {"r²SCAN_energy_J_m2": 2.64, "specific_resistance_fOhm_m2": {"r²SCAN": 1.63, "PBEsol": 1.48, "LAK": 2.01}}, "added_resistance": {"fOhm_m2": {"r²SCAN": 0.08, "PBEsol": 0.08, "LAK": 0.04}, "as_percent_of_the_clean": {"r²SCAN": 4.6, "PBEsol": 5.3, "LAK": 1.9}, "agreement": "Every method has the resistance rise.", "fOhm_m2_on_every_other_k_point": {"r²SCAN": 0.1, "PBEsol": 0.08, "LAK": 0.07}}, "the_boundary": {"about": "In r²SCAN, against the perfect crystal with as many atoms. An atom is disturbed if its dozen or so nearest neighbours lie, as a root mean square, over 0.27 Å from their places on either side. Those counts, the distances and the holes are of the host's atoms alone. A guest's neighbours reach to 1.25 times its shortest bond to another element, allowing for the atoms' sizes.", "guests": [{"height_over_the_boundary's_plane_A": 3.1, "neighbours_A": [["W", 2.08], ["W", 2.1], ["W", 2.14], ["W", 2.15], ["W", 2.19]], "Voronoi_volume_A3": 11.5, "Bader_charge_e": -1.29}], "the_guest_in_the_bulk": {"sort": "an added atom", "neighbours_A": [["W", 1.95], ["W", 1.95], ["W", 1.96], ["W", 1.96]], "Voronoi_volume_A3": 10.2, "Bader_charge_e": -1.31}, "farthest_that_a_host_atom_moved_A": 1.12, "with_the_guests": {"repeat's_area_A2": 150.6, "excess_volume_A3_per_A2": 0.28, "disturbed_atoms_per_nm2": 35.2, "thickness_of_their_layer_A": 7.5, "change_in_pairs_within_3.83_A_per_nm2": {"W–W": -9.3}, "shortest_distances_A": {"W–W": {"here": 2.48, "in_the_bulk": 2.74}}, "roomiest_hole's_distance_to_its_atoms_A": {"here": 2.17, "in_the_bulk": 1.77}}, "clean": {"repeat's_area_A2": 150.6, "excess_volume_A3_per_A2": 0.27, "disturbed_atoms_per_nm2": 31.2, "thickness_of_their_layer_A": 5.3, "change_in_pairs_within_3.83_A_per_nm2": {"W–W": -8.0}, "shortest_distances_A": {"W–W": {"here": 2.43, "in_the_bulk": 2.74}}, "roomiest_hole's_distance_to_its_atoms_A": {"here": 2.26, "in_the_bulk": 1.77}}}, "structure": {"repeat_in_the_plane_A": [[9.507, 0.0, 0.0], [-3.169, 15.8449, 0.0]], "lower_crystal": {"fills_the_heights_below_A": 0.0, "vectors_A": [[-3.169, 0.0, 0.0], [0.0, -15.8449, 0.0], [1.5845, -2.2183, 0.3169]], "atoms_A": [["W", 2.377, 9.032, -0.158]]}, "atoms_between_A": [["W", 3.972, 6.819, 0.151], ["W", 7.142, 6.817, 0.154], ["W", 0.807, 6.819, 0.156], ["W", 5.573, 4.598, 0.454], ["W", 2.402, 4.597, 0.455], ["W", -0.765, 4.595, 0.459], ["W", 0.812, 2.365, 0.758], ["W", 3.985, 2.365, 0.758], ["W", 7.149, 2.366, 0.759], ["W", 2.376, 0.159, 1.113], ["W", 8.706, 0.158, 1.117], ["W", 5.541, 0.155, 1.126], ["W", -2.41, 13.8, 1.444], ["W", 0.758, 13.803, 1.447], ["W", 3.925, 13.793, 1.454], ["W", -0.833, 11.573, 1.752], ["W", 5.505, 11.573, 1.757], ["W", 2.338, 11.569, 1.76], ["W", 7.107, 9.338, 2.06], ["W", 0.785, 9.335, 2.067], ["W", 3.953, 9.337, 2.072], ["W", -0.762, 7.126, 2.39], ["W", 5.573, 7.132, 2.391], ["W", 2.405, 7.121, 2.398], ["W", 4.01, 4.927, 2.656], ["W", 0.84, 4.924, 2.66], ["W", 7.181, 4.928, 2.663], ["W", 2.417, 2.682, 2.939], ["W", 5.587, 2.684, 2.947], ["W", 8.741, 2.68, 2.956], ["W", 0.754, 0.466, 3.345], ["W", 7.089, 0.461, 3.367], ["W", 3.936, 0.459, 3.378], ["W", 5.47, 14.139, 3.675], ["W", -0.861, 14.132, 3.679], ["W", 2.302, 14.134, 3.7], ["W", 0.715, 11.913, 3.935], ["W", 7.049, 11.913, 3.939], ["W", 3.884, 11.886, 3.955], ["W", -0.83, 9.639, 4.223], ["W", 2.399, 9.612, 4.278], ["W", 5.522, 9.638, 4.296], ["W", 7.204, 7.425, 4.646], ["W", 4.018, 7.416, 4.659], ["W", 0.853, 7.402, 4.683], ["W", 5.664, 5.244, 4.87], ["W", -0.675, 5.233, 4.897], ["W", 2.49, 5.227, 4.899], ["W", 0.908, 3.002, 5.038], ["W", 4.08, 3.004, 5.048], ["W", 7.224, 2.998, 5.077], ["W", 2.237, 0.781, 5.612], ["W", 8.552, 0.751, 5.692], ["W", 5.411, 0.757, 5.771], ["W", -2.559, 14.488, 5.97], ["W", 3.75, 14.431, 5.973], ["W", 0.598, 14.468, 6.036], ["W", 5.362, 12.245, 6.088], ["W", 2.204, 12.177, 6.089], ["W", -0.984, 12.256, 6.121], ["W", 0.697, 9.944, 6.242], ["W", 7.084, 9.946, 6.401], ["W", 4.008, 9.924, 6.537], ["W", 5.731, 7.677, 6.948], ["W", 4.224, 5.399, 7.111], ["W", -0.642, 7.75, 7.114], ["W", -0.488, 3.054, 7.124], ["W", 2.567, 7.576, 7.135], ["W", 2.729, 3.03, 7.15], ["W", 7.417, 5.486, 7.157], ["W", 1.035, 5.33, 7.164], ["W", 5.88, 3.29, 7.22], ["W", 2.016, 10.078, 8.334], ["W", -0.722, 10.748, 8.351], ["W", 3.513, 12.341, 8.358], ["W", 5.053, 14.537, 8.376], ["W", 0.831, 12.973, 8.402], ["W", 6.141, 11.594, 8.416], ["W", -1.797, 13.723, 8.427], ["W", 2.334, 15.219, 8.494], ["W", 2.851, 0.152, 8.523], ["W", 0.193, 0.884, 8.674], ["W", 7.014, 1.535, 8.93], ["W", 6.616, 9.184, 9.168], ["W", 4.28, 2.287, 9.175], ["W", 1.497, 3.13, 9.346], ["W", 8.397, 3.921, 9.396], ["W", 3.059, 5.298, 9.484], ["W", 4.627, 7.359, 9.496], ["W", 5.757, 4.571, 9.5], ["W", 0.484, 6.145, 9.601], ["W", 7.369, 6.763, 9.627], ["W", 2.206, 8.209, 10.054], ["W", -0.354, 8.976, 10.164], ["W", 4.0, 10.477, 10.275], ["W", 1.278, 11.282, 10.524], ["W", -1.392, 11.982, 10.572], ["W", 5.494, 12.826, 10.625], ["W", 2.84, 13.499, 10.69], ["W", 0.18, 14.219, 10.755], ["W", -2.456, 14.989, 10.814], ["W", 4.394, 15.697, 10.921], ["W", 4.889, 0.541, 11.059], ["O", 5.745, 9.519, 11.093], ["W", 2.224, 1.293, 11.197], ["W", 9.061, 2.034, 11.309], ["W", 6.411, 2.767, 11.428], ["W", 3.738, 3.509, 11.558], ["W", 1.082, 4.272, 11.682], ["W", 7.95, 5.019, 11.763], ["W", 5.312, 5.766, 11.814], ["W", 2.689, 6.456, 11.966], ["W", 6.954, 7.992, 12.083], ["W", 0.048, 7.206, 12.097], ["W", 4.266, 8.658, 12.314], ["W", 1.72, 9.436, 12.443], ["W", -0.882, 10.204, 12.535], ["W", 5.995, 10.959, 12.571], ["W", 3.356, 11.678, 12.706], ["W", 0.7, 12.435, 12.829], ["W", -1.955, 13.176, 12.916], ["W", 4.909, 13.91, 13.006], ["W", 2.264, 14.639, 13.103], ["W", -0.39, 15.373, 13.2], ["W", 0.125, 0.265, 13.304], ["W", 6.975, 0.992, 13.416], ["W", 4.328, 1.733, 13.531], ["W", 1.666, 2.466, 13.646], ["W", 8.519, 3.208, 13.754], ["W", 5.877, 3.951, 13.853], ["W", 3.241, 4.684, 13.967], ["W", 0.593, 5.424, 14.082], ["W", 7.456, 6.178, 14.166], ["W", 4.834, 6.901, 14.264], ["W", 2.193, 7.635, 14.414], ["W", -0.43, 8.384, 14.499], ["W", 6.449, 9.136, 14.582], ["W", 3.829, 9.874, 14.703], ["W", 1.193, 10.619, 14.831], ["W", -1.446, 11.37, 14.918], ["W", 5.421, 12.107, 15.021], ["W", 2.782, 12.843, 15.131], ["W", 0.146, 13.587, 15.235], ["W", -2.502, 14.325, 15.331], ["W", 4.355, 15.058, 15.442], ["W", 1.707, 15.792, 15.545], ["W", 2.228, 0.685, 15.653]], "upper_crystal": {"fills_the_heights_above_A": 15.707, "vectors_A": [[-9.507, 0.0, 0.0], [3.169, -15.8449, 0.0], [-2.6408, 0.7394, 0.1056]], "atoms_A": [["W", 9.086, 1.422, 15.759]]}}, "run_times": ["relaxations of the guest in the boundary's holes, on the learned potential PET-MAD (294 atoms): 1,053 s on 32 vCPUs (AMD EPYC).", "r²SCAN relaxation of the boundary with its guest, in our DFT code (294 atoms): 1,723 s on 32 vCPUs (Intel Xeon).", "r²SCAN single points of the grains' perfect crystals, in our DFT code (1 atoms): 8 s on 16 vCPUs (AMD EPYC).", "r²SCAN relaxation of the clean boundary, in our DFT code (292 atoms): 333 s on 32 vCPUs (Intel Xeon).", "relaxations of the guest in the perfect crystal's holes, on the learned potential PET-MAD (145 atoms): 71 s on 32 vCPUs (AMD EPYC).", "r²SCAN relaxation of the guest in the perfect crystal, in our DFT code, 4 runs (144 to 145 atoms): 389 to 1,197 s each on 16 vCPUs (AMD EPYC, AMD EPYC 9755, Intel Xeon 6975P-C).", "r²SCAN single point of the perfect supercell, in our DFT code (144 atoms): 247 s on 16 vCPUs (Intel Xeon).", "r²SCAN single point of the guest in the perfect crystal, in our DFT code (145 atoms): 95 s on one H100.", "r²SCAN single point of the perfect supercell, in our DFT code (144 atoms): 69 s on one H100.", "PBEsol relaxation of the bulk, in our DFT code (1 atoms): 9 s on one H200.", "PBEsol single point of the guest in the perfect crystal, in our DFT code (145 atoms): 57 s on one H100.", "PBEsol single point of the perfect supercell, in our DFT code (144 atoms): 40 s on one H100.", "RPBE relaxation of the bulk, in our DFT code (1 atoms): 7 s on one H200.", "RPBE single point of the guest in the perfect crystal, in our DFT code (145 atoms): 58 s on one H100.", "RPBE single point of the perfect supercell, in our DFT code (144 atoms): 38 s on one H100.", "r²SCAN single point of the bicrystal with its guests, in our DFT code (294 atoms): 172 s on one H100.", "r²SCAN single points of the grains' perfect crystals, in our DFT code (1 atoms): 14 s on one H100.", "PBEsol single point of the bicrystal with its guests, in our DFT code (294 atoms): 88 s on one H100.", "PBEsol single points of the grains' perfect crystals, in our DFT code (1 atoms): 24 s on one H100.", "RPBE single point of the bicrystal with its guests, in our DFT code (294 atoms): 98 s on one H100.", "RPBE single points of the grains' perfect crystals, in our DFT code (1 atoms): 13 s on one H100.", "r²SCAN single point of the bicrystal, in our DFT code (292 atoms): 171 s on one H100.", "PBEsol single point of the bicrystal, in our DFT code (292 atoms): 103 s on one H100.", "RPBE single point of the bicrystal, in our DFT code (292 atoms): 94 s on one H100.", "r²SCAN transmission in our DFT code, 2 runs (429 to 430 atoms): 804 to 873 s each on one H100.", "PBEsol transmission in our DFT code, 2 runs (429 to 430 atoms): 771 to 784 s each on one H100.", "LAK transmission in our DFT code, 2 runs (429 to 430 atoms): 926 to 929 s each on one H100.", "transmission in our DFT code, with no result as it ran out of memory, 4 runs: 33 to 38 s each on one H100.", "PBEsol+SOC transmission in our DFT code, in which at least one calculation stopped for want of memory, 4 runs: 597 to 2,347 s each on 32 vCPUs (AMD EPYC, Intel Xeon).", "r²SCAN relaxation of the boundary with its guests taken out again, in our DFT code (292 atoms): 1,313 s on 32 vCPUs (AMD EPYC 9755)."]}